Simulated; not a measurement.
{"formula": "Zr2CoSi2", "space_group": "C2/m", "property": "pair of antisites", "of": {"defect": "Co and Si on each other's sites", "charge": 0}, "method": {"name": "r²SCAN supercell, relaxed in a fixed cell", "program": "dft", "known_error": "It wasn't checked against measurement; in our tests larger cells changed it by up to 0.52 eV, and may change it by more where the two atoms aren't neighbours or leave their sites."}, "notes": ["Two nearby atoms of unlike elements, from among Co, Si and Zr, were exchanged in an antiferromagnetic supercell of 60 atoms that repeats every 9.5 Å, and all atoms were relaxed in the fixed cell.", "An element's sites are numbered in the order in which the structure lists them.", "The remaining notes are on the crystal's structure and ground state.", "r²SCAN can give a metal moments that are too large, or that the real one lacks, and can choose the wrong order."], "caution": "Some of these results are doubtful; see the notes after them.", "values": {"energy_to_exchange_two_nearby_atoms_eV": 2.17}, "structure": {"cell": {"a": 9.845, "b": 3.911, "c": 9.452, "beta": 118.49}, "sites": [["Zr", "4i", 0.001, 0, 0.1744], ["Zr", "4i", 0.187, 0, 0.6007], ["Co", "4i", 0.2755, 0, 0.127], ["Si", "4i", 0.3548, 0, 0.9303], ["Si", "4i", 0.4876, 0, 0.6232]], "relaxed_in": "r²SCAN", "starting_structure": "a calculated one from the Materials Project"}, "ground_state": {"method": "r²SCAN", "program": "dft", "energy_above_hull_meV_per_atom": 0, "magnetic_order": "antiferromagnetic"}, "notes_on_the_results": {"notes": ["Those differ slightly, which adds to the error of any difference between the runs, and can by itself fail a check.", "The cheapest pair that stays exchanged is Co–Si1 (2.26 Å), whose exchange takes 2.17 eV.", "The mean distance to the atoms that were nearest to each site goes from 2.31 to 2.42 Å with Si on Co's site (3 Si and 1 Co, which end at 2.22 to 2.66 Å) and from 2.34 to 2.33 Å with Co on Si1's site (2 Si and 2 Co, which end at 2.22 to 2.41 Å).", "The exchanged atoms' moments: Co +1.3 μB, against +0.9 on its own site. Each is counted in a sphere whose size follows the atom's shortest bond, so part of a change can come from that. It has a net moment of 0.48 μB.", "A learned potential (PET-OMat) gave DFT its first guesses, and found no other low minimum by pushing the atoms around this pair, leaving aside any in which it goes back. Also relaxed: Co–Si2 (2.40 Å), 0.02 eV higher; Co–Si1 (2.33 Å), 0.35 eV higher; Co–Zr2 (4.62 Å), 2.69 eV higher; another Co–Zr2 (4.62 Å), 2.69 eV higher; Co–Zr1 (2.83 Å), 2.69 eV higher; Co–Zr2 (3.11 Å), 3.25 eV higher; Co–Zr2 (4.79 Å), 3.40 eV higher; Co–Zr2 (4.65 Å), 3.69 eV higher. Part of that comparison is only on the relaxation's coarser k-points. Si2–Zr2 (2.79 Å) doesn't count, since on relaxing one of the two atoms goes back to its own site. Further pairs were relaxed only with that potential, which puts Si1–Zr2 (2.74 Å), Si1–Zr1 (2.84 Å), Si2–Zr1 (2.70 Å) and 6 more higher, though it can misrank them."]}, "run_times": {"this_property": ["The learned potential PET-OMat, relaxations of a supercell with an antisite pair, 2 runs (60 atoms): 41 s (15 defect positions) and 51 s (4 defect positions) on 16 vCPUs (AMD EPYC).", "r²SCAN relaxation in a fixed cell, 12 runs (60 atoms, 20 k-points, spin-polarised): from 97 s (5 steps) to 7.7 min (15 steps) on 16 vCPUs (AMD EPYC), summing to 40 min.", "r²SCAN single point, 25 runs (spin-polarised): from 11 s (20 atoms, 60 k-points) to 8.6 min (60 atoms, 144 k-points) on 16 vCPUs (AMD EPYC), summing to 58 min.", "r²SCAN relaxation in a fixed cell (60 atoms, 20 k-points, spin-polarised, 6 steps): 18 min on 16 vCPUs (AMD EPYC).", "Together these used 31 vCPU-hours.", "Its runs, timed or not, include those on the perfect crystal."]}}